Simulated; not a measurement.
{"formula": "LaPt2", "space_group": "Fd-3m", "property": "a structure, formation energy and energy above competing phases from up to four learned potentials", "method": {"name": "a look by learned potentials, starting from the crystal as relaxed in r²SCAN", "program": "UPET 0.3.1; MACE 0.3.16; ASE 3.30", "run_in": "the learned potential PET-MAD", "as_run": ["Learned potentials relaxed the crystal again, with its symmetry kept, so the structure and all values here come from their relaxations and not from DFT's. They give no moments and no gap. This is PET-MAD's structure."], "in_general": "Up to four learned potentials, and not DFT, relax the crystal, its elements and its likeliest competing phases: PET-MAD 1.6 and PET-OMATPES, which learned r²SCAN, and PET-OMat and MACE-MPA-0, which learned PBE. The first that suits it gives the values. None has dispersion or tells magnetic orders apart. For nine in ten dense, nonmagnetic crystals, volume was within 1% of r²SCAN's, and energy above competing phases within 25 meV per atom. ASE relaxes each structure, and our own scripts compare their energies. A gas is taken as a solid, with a fixed correction to r²SCAN's gas in the potentials that learned that functional."}, "notes": ["potential | learned from | space group | volume (Å³ per atom) | formation energy (eV per atom) | height above the lowest mixture (meV per atom)", "Fixed settings of the potentials' relaxations of a crystal and its competing phases, unless a run says otherwise: BFGS moves the atoms and the cell together, in steps of up to 0.15 Å, until the forces are under 0.003 eV/Å or ten energies in a row lie within 0.04 meV per atom. It stops after 300 steps, or fewer in a cell of over 20 atoms, and has then settled only if its energy moved by under 2 meV per atom in the last fifth of those steps."], "values": {"volume_in_a_learned_potential_at_its_own_relaxed_structure_in_Å³_per_atom": 20.03, "formation_energy_in_a_learned_potential_at_its_own_relaxed_structures_in_eV_per_atom": -1.134, "energy_above_competing_phases_in_a_learned_potential_at_its_own_relaxed_structures_in_meV_per_atom": 41}, "structure": {"origin_choice": 2, "cell": {"a": 7.823}, "sites": [["La", "8a", 0.125, 0.125, 0.125], ["Pt", "16d", 0.5, 0.5, 0.5]], "relaxed_in": "r²SCAN", "starting_structure": "a measured one from the Crystallography Open Database"}, "notes_on_the_results": {"notes": ["Learned potentials relaxed the crystal again, with its symmetry kept, so the structure and all values here come from their relaxations and not from DFT's. They give no moments and no gap. This is PET-MAD's structure.", "Relaxed LaPt₂: space group Fd-3m, 6 atoms in the primitive cell, 20.03 Å³ per atom, 14.62 g/cm³", "{\"group\": \"Fd-3m\", \"origin\": 2, \"cell\": {\"a\": 7.833}, \"sites\": [[\"La\", \"8a\", 0.125, 0.125, 0.125], [\"Pt\", \"16d\", 0.5, 0.5, 0.5]]}", "Neighbours: La has 12 Pt at 3.25 Å and 4 La at 3.39 Å. Pt has 6 Pt at 2.77 Å and 6 La at 3.25 Å [icosahedron].", "PET-MAD | r²SCAN | Fd-3m | 20.03 | −1.134 | 41", "PET-OMATPES | r²SCAN | Fd-3m | 19.94 | −1.152 | 31", "PET-OMat | PBE | Fd-3m | 20.23 | −1.080 | 14", "MACE-MPA-0 | PBE | Fd-3m | 20.26 | −1.093 | 25", "Each potential's energies are on its own scale. It relaxed the elements too, and the listed phases that were likeliest to compete: 7 compounds of other formulas. In PET-MAD the energy above these competing phases is 41 meV per atom, which is the height above the mixture.", "In PET-MAD and PET-OMATPES, the lowest mixture is 51% La₇Pt₁₆ (structure by analogy, space group I-42m) and 49% La₄Pt₇ (structure by analogy, space group C222), by atoms. In PET-OMat and MACE-MPA-0, it is 85% La₇Pt₁₆ (structure by analogy, space group I-42m) and 15% LaPt (from the Materials Project, space group Cmcm), by atoms.", "Relaxing the crystal took 2 steps in PET-MAD, 2 steps in PET-OMATPES (from PET-MAD's result), 2 steps in PET-OMat and 3 steps in MACE-MPA-0."]}, "run_times": {"this_calculation": ["The learned potentials MACE-MPA-0, PET-MAD, PET-OMat and PET-OMATPES, relaxation in each, 12 runs: from 15 s (6 atoms) to 65 s (23 atoms) on 4 vCPUs (AMD EPYC), summing to 6.7 min."]}}